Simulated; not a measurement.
{"formula": "Na4AgVCl8", "space_group": "Cmmm", "property": "refractive index and optical absorption", "method": {"name": "r²SCAN+U+rVV10 by independent particles, moved to HSE06's gap, without excitons, local fields, phonons or spin–orbit coupling", "program": "dft", "known_error": "We have no test on magnets, and in our tests on 54 other crystals with direct gaps over 1.2 eV, it missed the refractive index measured below the gap by 3% on average."}, "notes": ["HSE06 can hold up moments and open a false gap in a compound that is really a metal, as many with one d electron or a mixed valence are.", "The onsets share the error of HSE06's gap. In our tests on 44 magnetic insulators of 3d metals, HSE06 missed the measured gap, mostly an edge of absorption, by 0.7 eV on average, and was usually too wide.", "The remaining notes are on the crystal's structure and ground state.", "In our tests on five chlorides and bromides, the gap in r²SCAN with a U was up to 1.5 eV too narrow.", "r²SCAN+U+rVV10 can choose the wrong magnetic order, or give one to a crystal that really has none."], "caution": "Some of these results are doubtful; see the notes after them.", "values": {"refractive_index_at_long_wavelengths": 1.73, "electronic_permittivity": 3.01, "refractive_index_at_589_nm": 1.88, "refractive_index_at_589_nm_by_polarisation": {"along a": 1.73, "along b": 1.71, "along c": 2.17}, "birefringence_at_long_wavelengths": 0.144, "birefringence_at_589_nm": 0.463, "abbe_number": null, "onset_of_direct_absorption_at_1_per_μm_eV": 2.34, "onset_above_band_gap_eV": 0.04, "onset_of_direct_absorption_at_10_per_μm_eV": 2.35, "direct_absorption_at_589_nm_per_μm": 0, "efficiency_of_an_ideal_solar_cell_0.5_μm_thick_by_direct_absorption_percent": 10.7}, "structure": {"cell": {"a": 7.701, "b": 10.896, "c": 7.904}, "sites": [["Na", "8m", 0.25, 0.25, 0.2458], ["Ag", "2a", 0, 0, 0], ["V", "2d", 0, 0, 0.5], ["Cl", "4i", 0, 0.2393, 0], ["Cl", "4j", 0, 0.2255, 0.5], ["Cl", "8o", 0.2212, 0, 0.2885]], "relaxed_in": "r²SCAN+U+rVV10 (U = 1 eV on V)", "starting_structure": "a calculated one, made by putting other elements into a structure from the Materials Project or the Crystallography Open Database and relaxing it with the learned potential PET-OMat"}, "ground_state": {"method": "r²SCAN+U+rVV10", "program": "dft", "energy_above_hull_meV_per_atom": 8, "magnetic_order": "antiferromagnetic", "kind_of_order_is_decided_in_this_method": false}, "notes_on_the_results": {"notes": ["Every transition is moved up by 1.29 eV, which makes the least direct gap 2.34 eV, as in HSE06. The band gap in HSE06 is 2.30 eV, and without phonons nothing is absorbed between the two.", "The transition across r²SCAN+U+rVV10's least direct gap is weak: its Kane energy 2|p|²/m is 0.19 eV, as a mean over polarisations (0.00 along a, 0.00 along b and 0.58 along c). No transition at that point up to 3.0 eV higher has a mean Kane energy of 1 eV. But absorption is strong just above that gap, so the transition across the least direct gap doesn't describe the edge.", "Some polarisation reaches 1 per μm at 2.34 eV, but from 3.22 to 3.63 eV none does, and only at 3.74 eV do they all. By axis, it is first reached at 2.96 eV along a, 3.63 eV along b and 2.34 eV along c. In between, the strongest absorption falls back to 0.00 per μm, at 3.40 eV.", "Up to 9 eV, the mean ε₂, smoothed by 0.1 eV, has peaks of 1.6 at 2.4 eV, 0.51 at 3.8 eV, 2.5 at 7.4 eV and 2.3 at 8.7 eV.", "The mean index doesn't rise from 656 nm to 486, where it is 1.82 and 1.47, so it has no Abbe number.", "Sunlight (AM1.5G) offers 9.0 mA/cm² above the band gap of 2.30 eV, of which a film 500 nm thick on a mirror, with no reflection at its front, absorbs 5.9. With only the radiative loss of a perfect absorber with that gap, a film's efficiency would be 10.7%. That is as uncertain as the absorption near the edge.", "The shift exceeds the gap that it corrects, so the strength of the absorption near the edge is uncertain. Where that absorption is strong, the index is uncertain too, even at long wavelengths. In a magnet one shift for all transitions is crude, and those within an ion's own shell, which colour many such crystals, are missing.", "A weaker band lies below the main absorption, and the onset at 1 per μm may be either's.", "The remaining notes are on the crystal's structure and ground state.", "The magnetic order is undecided, since the lowest states are too close to rank with confidence."]}, "run_times": {"this_property": ["HSE06 single point with band energies (28 atoms, 18 k-points, bands at 6 k-points, spin-polarised): 55 s on 32 vCPUs (Intel Xeon).", "r²SCAN+U+rVV10 single point with independent-particle optics (28 atoms, 64 k-points, 256 bands, k·p interpolation between the k-points, spin-polarised): 2.2 min on 16 vCPUs (Intel Xeon).", "r²SCAN+U+rVV10 single point with independent-particle optics (28 atoms, 64 k-points, 1 k-point for the optics, 51 empty bands, spin-polarised): 58 s on 16 vCPUs (Intel Xeon).", "Together these used 81 vCPU-minutes."]}}